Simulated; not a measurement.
{"formula": "C7H6ClNO5", "space_group": "P-1", "property": "orbital make-up of the electronic states", "method": {"name": "r²SCAN+rVV10, with Löwdin's projections of the states", "program": "our DFT code", "known_error": "In our tests on 61 crystals, our DFT code and VASP agreed within 0.05 eV on a centre and 1 point on a share nine times in ten, but another choice of orbitals often changes a share by 10 to 60% of itself, and typically moves a centre by 0.1 eV, or by 0.3 for an early metal's d and 0.7 for a metal's p."}, "notes": ["Our DFT code projects the states on free atoms' orbitals, made orthogonal by Löwdin's method, and our own script averages over energy, so counts and shares are approximate.", "A shell's centre is the mean energy of the middle 80% of its filled states, over all its element's atoms, and its marks are the means around their 10% and 90% points. Its count includes its share of the bonds, so a formally empty shell has one too.", "What a shell has below the lowest energy that is counted, as in the 2s bands of N, O and F, is left out, so its count can be short.", "Energies are from the valence-band top, and states are counted down to −12 eV. A shell may have gaps between its marks, so its centre is a mean and needn't be a level. Weight in a distant band can pull a mark far out, and the centre too.", "The shares of the highest filled and the lowest empty state are means over any states that are degenerate with them. Those within 0.3 eV can differ, since a flatter band nearby can outweigh that state.", "The rest of the states lies in shells that aren't named, such as most elements' outer s, or in no orbital, as between the atoms.", "The remaining notes are on the crystal's structure and ground state.", "In a crystal of molecules, the gap in r²SCAN+rVV10 was typically 35 to 45% narrower than by G₀W₀ in our tests."], "structure": {"cell": {"a": 7.098, "b": 7.848, "c": 8.328, "alpha": 116.76, "beta": 96.64, "gamma": 93.1}, "sites": [["C", "2i", 0.008, 0.0882, 0.3137], ["C", "2i", 0.0805, 0.4091, 0.6574], ["C", "2i", 0.0964, 0.7052, 0.4017], ["C", "2i", 0.1277, 0.8675, 0.5718], ["C", "2i", 0.1811, 0.205, 0.3775], ["C", "2i", 0.2225, 0.3626, 0.5485], ["C", "2i", 0.2559, 0.6593, 0.2928], ["H", "2i", 0.0185, 0.0343, 0.82], ["H", "2i", 0.2619, 0.9587, 0.6146], ["H", "2i", 0.3601, 0.4491, 0.5946], ["H", "2i", 0.3699, 0.3507, 0.9976], ["H", "2i", 0.3995, 0.1416, 0.9437], ["H", "2i", 0.4518, 0.7765, 0.2168], ["O", "2i", 0.2799, 0.0476, 0.0984], ["O", "2i", 0.297, 0.4959, 0.211], ["O", "2i", 0.3476, 0.812, 0.2985], ["O", "2i", 0.3899, 0.2318, 0.8936], ["O", "2i", 0.4918, 0.2363, 0.329], ["N", "2i", 0.328, 0.1606, 0.261], ["Cl", "2i", 0.1344, 0.6078, 0.8683]], "relaxed_in": "r²SCAN+rVV10", "starting_structure": "a measured one from the Crystallography Open Database"}, "values": {"filled_shells": {"C 2p": {"electrons_per_atom": 2.5, "centre_eV": -4.8, "lower_mark_eV": -9.2, "upper_mark_eV": -0.9}, "H 1s": {"electrons_per_atom": 0.5, "centre_eV": -6.26, "lower_mark_eV": -9.8, "upper_mark_eV": -3.3}, "O 2p": {"electrons_per_atom": 4.6, "centre_eV": -3.77, "lower_mark_eV": -8.2, "upper_mark_eV": -1.2}, "N 2p": {"electrons_per_atom": 1.8, "centre_eV": -7.81, "lower_mark_eV": -8.5, "upper_mark_eV": -6.1}, "Cl 3p": {"electrons_per_atom": 5.0, "centre_eV": -2.68, "lower_mark_eV": -6.0, "upper_mark_eV": -0.6}}, "shares_within_0.3_eV_of_the_valence_band_top_percent": {"C 2p": 63, "Cl 3p": 32, "O 2p": 3, "the rest": 1}, "shares_within_0.3_eV_of_the_conduction_band_bottom_percent": {"O 2p": 42, "C 2p": 30, "N 2p": 24, "H 1s": 1, "the rest": 3}, "shares_of_the_highest_filled_state_percent": {"C 2p": 60, "Cl 3p": 34, "O 2p": 5, "the rest": 1}, "shares_of_the_lowest_empty_state_percent": {"O 2p": 41, "C 2p": 32, "N 2p": 23, "H 1s": 1, "the rest": 3}}, "ground_state": {"method": "r²SCAN+rVV10", "program": "our DFT code", "energy_above_hull_meV_per_atom": 365, "magnetic_order": "none"}, "notes_on_the_results": {"notes": ["The remaining notes are on the crystal's structure and ground state.", "Its volume ends 6% smaller than in the measured structure from which it began. The calculation leaves out thermal and zero-point expansion."]}, "run_times": {"this_property": ["Our DFT code, r²SCAN+rVV10 single point with density of states (40 atoms, 4×4×4 k-mesh, 8×8×8 k-mesh for the density of states): 84 s on 16 vCPUs (AMD EPYC)."]}}